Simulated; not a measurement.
{"formula": "LiCu2Sn", "space_group": "P6_3/mmc", "property": "orbital make-up of the electronic states", "method": {"name": "r²SCAN, with Löwdin's projections of the states", "program": "our DFT code", "known_error": "In our tests on 61 crystals, our DFT code and VASP agreed within 0.05 eV on a centre and 1 point on a share nine times in ten, but another choice of orbitals often changes a share by 10 to 60% of itself, and typically moves a centre by 0.1 eV, or by 0.3 for an early metal's d and 0.7 for a metal's p."}, "notes": ["Our DFT code projects the states on free atoms' orbitals, made orthogonal by Löwdin's method, and our own script averages over energy, so counts and shares are approximate.", "A shell's centre is the mean energy of the middle 80% of its filled states, over all its element's atoms, and its marks are the means around their 10% and 90% points. Its count includes its share of the bonds, so a formally empty shell has one too.", "Energies are from the Fermi level, and states are counted down to −12 eV, or −17 for Sn 5s and Sn 5p. A shell may have gaps between its marks, so its centre is a mean and needn't be a level. Weight in a distant band can pull a mark far out, and the centre too.", "Densities of states are of both spins, and are converged to about 5%, except beside narrow peaks and in dips. Those at the Fermi level are averaged over about 0.1 eV, so beside a steep edge they take in its tail.", "The rest of the states lies in shells that aren't named, such as most elements' outer s, or in no orbital, as between the atoms. Most metals' empty p shells aren't projected on, so their neighbours' counts and shares take in part of that weight.", "These states are calculated without spin–orbit coupling, which would split Sn 5p."], "caution": "The crystal's structure or ground state is in some doubt; see the notes after the results.", "values": {"filled_shells": {"Cu 3d": {"electrons_per_atom": 9.8, "centre_eV": -3.29, "lower_mark_eV": -4.2, "upper_mark_eV": -2.4}, "Sn 5s": {"electrons_per_atom": 1.5, "centre_eV": -7.93, "lower_mark_eV": -9.6, "upper_mark_eV": -2.7}, "Sn 5p": {"electrons_per_atom": 3.6, "centre_eV": -3.16, "lower_mark_eV": -5.7, "upper_mark_eV": -0.6}}, "states_at_the_fermi_level_per_eV_per_atom": 0.21, "mean_states_per_eV_per_atom_in_ranges_from_the_fermi_level": {"−1.5 to 0 eV": 0.33, "−0.3 to 0 eV": 0.23, "0 to 0.3 eV": 0.2, "0 to 1.5 eV": 0.14}, "shares_at_the_fermi_level_percent": {"Sn 5p": 55, "Cu 3d": 19, "Sn 5s": 3, "the rest": 22}, "states_at_the_fermi_level_per_eV_per_atom_of_its_element": {"Cu 3d": 0.082, "Sn 5s": 0.029, "Sn 5p": 0.47}}, "structure": {"cell": {"a": 4.277, "c": 7.567}, "sites": [["Li", "2a", 0, 0, 0], ["Cu", "4f", "1/3", "2/3", 0.5896], ["Sn", "2c", "1/3", "2/3", 0.25]], "relaxed_in": "r²SCAN", "starting_structure": "a calculated one from the Materials Project"}, "ground_state": {"method": "r²SCAN", "program": "our DFT code", "energy_above_hull_meV_per_atom": 15, "magnetic_order": "none"}, "notes_on_the_results": {"notes": ["Within 1.5 eV of the Fermi level the density of states, per eV and atom and averaged over about 0.1 eV, is highest (0.50) at −1.25 eV. Within 1.5 eV of the Fermi level it is lowest (0.10) at the upper end of that range.", "The remaining notes are on the crystal's structure and ground state.", "Learned potentials relaxed some other structures of this formula and put them higher, and DFT didn't calculate them, so one may still be lower."]}, "run_times": {"this_property": ["Our DFT code, r²SCAN single point with density of states (8 atoms, 500 k-points, 2,916-point k-mesh for the density of states): 30 s on 4 vCPUs (AMD EPYC)."]}}